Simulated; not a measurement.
{"formula": "Pd6SiSb2", "space_group": "P-62m", "property": "plasma frequency and Fermi velocity", "method": {"name": "r²SCAN", "program": "The DFT code and BoltzTraP2 26.3.1", "known_error": "In our tests on 28 metals, its plasma frequencies missed the measured ones by 13% in the median and were mostly too high, most of all in the magnets Fe and FeSn, at 1.7 and 2.6 times the measured."}, "notes": ["BoltzTraP2 interpolated the bands from 140 irreducible k-points. The sums over the Fermi surface are at 300 K, without spin–orbit coupling. The plasma frequency is Drude's, unscreened. All electrons are taken to have one mean free path λ, which isn't calculated. Correlations that make electrons heavier are left out."], "values": {"plasma_frequency_eV": 4.13, "rms_fermi_velocity_1e5_m_per_s": 4.74, "resistivity_times_mean_free_path_1e-16_ohm_m2": 16.9, "lowest_plasma_frequency_eV": 3.77, "highest_plasma_frequency_eV": 4.29, "resistivity_times_mean_free_path_along_best_axis_1e-16_ohm_m2": 15.2, "resistivity_times_mean_free_path_along_worst_axis_1e-16_ohm_m2": 21.7}, "structure": {"cell": {"a": 6.944, "c": 3.549}, "sites": [["Pd", "3f", 0.3748, 0, 0], ["Pd", "3g", 0.7552, 0, 0.5], ["Si", "1a", 0, 0, 0], ["Sb", "2d", "1/3", "2/3", 0.5]], "relaxed_in": "r²SCAN", "starting_structure": "a calculated one from the Open Quantum Materials Database"}, "ground_state": {"method": "r²SCAN", "program": "dft", "energy_above_hull_meV_per_atom": 0, "magnetic_order": "none"}, "notes_on_the_results": {"notes": ["The plasma frequency is 4.29 eV in the ab plane and 3.77 along c, with a root mean square of 4.13. On their own k-mesh, these sums have 0.48 states per eV and atom at the Fermi level.", "The resistivity times λ is 15.2 × 10⁻¹⁶ Ω m² in the ab plane and 21.7 along c, with a harmonic mean of 16.9."]}, "run_times": {"this_property": ["r²SCAN single point with band energies, 2 runs (9 atoms, 396 k-points): 13 s (bands at 56 k-points) and 20 s (bands at 140 k-points) on 4 vCPUs (AMD EPYC).", "r²SCAN single point with band energies (9 atoms, 396 k-points, bands at 320 k-points): 27 s on 16 vCPUs (AMD EPYC).", "BoltzTraP2, band interpolation and Boltzmann transport, 2 runs (9 atoms, 4 bands): 8 s (56 irreducible k-points) and 8 s (140 irreducible k-points) on 4 vCPUs (AMD EPYC).", "Together these used 10 vCPU-minutes."]}}